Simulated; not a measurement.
{"formula": "BaSr2MgSi2O8", "space_group": "P-3m1", "property": "vacancy", "of": {"defect": "Ba vacancy", "ends_as": "Sr on Ba's site beside a vacancy of Sr", "charge": 0}, "method": {"name": "r²SCAN supercell, relaxed in a fixed cell", "program": "dft", "known_error": "In 25 pure metals the vacancy's energy was 0.3 eV from the measured one on average and up to 1.1 eV off, and five vacancies other than O's in compounds with a gap were 0.2 to 1.1 eV too low; no alloy or metallic compound was checked, and of magnetic compounds only two oxides, whose O vacancies were 0.3 and 0.9 eV too high."}, "notes": ["It is in a supercell of 112 atoms that repeats every 11.0 Å.", "In the compound the chemical potential of Ba is at most its element's, and wherever it is lower, the vacancy costs less by as much.", "Only the neutral defect was calculated, though in a crystal with a gap a charged one may cost less.", "The remaining notes are on the crystal's structure and ground state.", "The gap in r²SCAN is typically 20 to 30% too narrow, by our tests."], "caution": "Some of these results are doubtful; see the notes after them.", "structure": {"cell": {"a": 5.495, "c": 7.02}, "sites": [["Ba", "1a", 0, 0, 0], ["Sr", "2d", "1/3", "2/3", 0.3381], ["Mg", "1b", 0, 0, 0.5], ["Si", "2d", "1/3", "2/3", 0.7706], ["O", "2d", "1/3", "2/3", 0.9988], ["O", "6i", 0.1751, 0.8249, 0.6771]], "relaxed_in": "r²SCAN", "starting_structure": "a calculated one from the Materials Project"}, "values": {"formation_energy_with_its_atom_put_in_its_element_eV": 9.89, "the_same_with_no_atom_moved_eV": 11.36, "element_as": "bcc Ba (space group Im-3m)", "change_of_net_moment_muB": null}, "ground_state": {"method": "r²SCAN", "program": "dft", "energy_above_hull_meV_per_atom": 0, "magnetic_order": "none"}, "notes_on_the_results": {"notes": ["Relaxing moves the nearest atoms: 12 O by between 0.26 Å inwards and 0.18 Å outwards. One Sr atom moves into the empty site and leaves its own, so the defect is an antisite beside a vacancy of Sr. The distances that shorten by 0.4 Å or more, to under 3.6 Å, are 1 O–Sr from 4.84 to 2.73 Å, 1 O–Sr from 4.88 to 2.86 Å, 1 Si–Sr from 3.98 to 3.37 Å, 2 O–Sr from 6.30 to 2.89 Å, 2 O–Sr from 3.96 to 2.89 Å, 2 O–Sr from 5.99 to 3.41 Å and 2 more, which may include new bonds.", "It has a moment of 1.94 μB. A state with another net moment lies within 0.01 eV of this one, so its moment is unsure. The crystal's gap in r²SCAN is 5.76 eV, and the vacancy leaves 1.0 empty states in it, about 0.4 eV above the valence band, and 1.0 holes in the valence band or near it.", "Many real oxides, nitrides and halides trap a hole on one or two anions beside a cation's vacancy, and a functional without exact exchange tends to spread it. So such a vacancy's empty levels may lie much deeper in the gap, and nothing here shows that it is a shallow acceptor.", "A learned potential (PET-OMat) gave DFT its first guess, and found no other low minimum by pushing the atoms around this vacancy. Four further starting structures for DFT had a new bond between two of the vacancy's anions. Those gave no clearly lower form. The potential also relaxed nearby atoms of other elements into the empty site. Only its lowest result was a further starting structure for DFT, with one Sr moved in from 4.0 Å away. That led to the lowest form. No run began with a new bond between the anions around the site that the Sr left, which might lower the form with the moved Sr. A form with the site still empty could persist behind a barrier, which wasn't calculated. Such a search can miss a still lower form. Also relaxed: the same site from its first guess, 0.69 eV higher (its largest move is O's 0.19 Å); the same site from a starting structure with bonded anions, 0.95 eV higher (its largest move is O's 0.84 Å and its shortest new contact is O–O at 1.50 Å); the same site from a starting structure with bonded anions, 2.48 eV higher (its largest move is O's 1.12 Å and its shortest new contact is O–O at 1.59 Å). Part of that comparison is only on the relaxation's coarser k-points."]}, "run_times": {"this_property": ["The learned potential PET-OMat, relaxations of a supercell with a vacancy (111 atoms, 1 defect position): 97 s on 16 vCPUs (Intel Xeon).", "r²SCAN relaxation in a fixed cell, 11 runs (9 k-points): from 31 s (111 atoms, 5 steps) to 8.8 min (111 atoms, spin-polarised, 11 steps) on 16 vCPUs, summing to 27 min.", "r²SCAN single point, 19 runs (111 atoms, spin-polarised): from 40 s (9 k-points) to 3.2 min (18 k-points) on 16 vCPUs, summing to 33 min.", "r²SCAN single point, 10 runs: from 6 s (14 atoms, 72 k-points) to 13 min (111 atoms, 9 k-points, spin-polarised) on 4 vCPUs, summing to 56 min.", "Together these used 20 vCPU-hours.", "Its runs, timed or not, include those on the perfect crystal, but not any shared ones behind its element's energy.", "Besides those, the learned potential PET-OMat, relaxations with an atom of another element moved into the empty site: 15 min on 16 vCPUs (Intel Xeon), for 64 vacancies at once."]}}